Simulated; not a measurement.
{"formula": "Rb3TiF6", "space_group": "P-1", "property": "effective masses", "method": {"name": "r²SCAN+U without spin–orbit coupling or phonons, as the bare bands' conductivity masses, averaged over each edge's carriers at 300 K", "program": "The DFT code and BoltzTraP2 26.3.1"}, "notes": ["A carrier's mass is the harmonic mean over directions.", "The distance to the next band is the least at one k-point, among the states within 0.1 eV of the edge.", "A density-of-states mass is that of one band with both spins which would hold as many carriers.", "The moments are held in their order, which a real crystal may have lost at 300 K. Another order, even of nearly the same energy, can halve or double a heavy mass.", "Values are capped at 50 mₑ. A heavier mass is only rough, and the interpolation's noise can make it far too light.", "These masses can depend strongly on the U, and with the same U two codes differed by a quarter in one of our tests. Real carriers in such a crystal may hop as small polarons, which are left out.", "Coordinates of k are in the reciprocal axes of the conventional cell.", "The remaining notes are on the crystal's structure and ground state.", "In our tests on five chlorides and bromides, the gap in r²SCAN with a U was up to 1.5 eV too narrow. We have tested no fluoride, whose gap may be several eV too narrow.", "r²SCAN+U can choose the wrong magnetic order, or give one to a crystal that really has none.", "A U can give moments to a compound with one d electron that really has none, as it does the metal SrVO₃, and VO₂, whose ions really pair.", "With a U, an order of the d orbitals can distort a crystal far more than it really does."], "caution": "Some of these results are doubtful; see the notes after them.", "values": {"electron_mass_mₑ": "over 50", "electron_masses_by_direction_mₑ": {"at 21° from [11−1]": 41, "at 4° from [1−11]": "over 50", "at 19° from [1−1−1]": "over 50"}, "electron_density_of_states_mass_mₑ": 17, "effective_density_of_conduction_states_at_300_K_per_cm3": 1.8e+21, "conduction_bottom_at": "Γ", "distance_to_the_next_conduction_band_of_its_spin_eV": 0.01, "distance_to_the_conduction_bottom_of_the_other_spin_eV": 0.56, "hole_mass_mₑ": "over 50", "hole_masses_by_direction_mₑ": {"at 4° from c": "over 50", "at 6° from [1−10]": "over 50", "at 6° from [11−1]": "over 50"}, "hole_density_of_states_mass_mₑ": 20, "effective_density_of_valence_states_at_300_K_per_cm3": 2.3e+21, "valence_top_at": "zone-boundary point k = (0, 0.5, 0.5)", "distance_to_the_next_valence_band_of_its_spin_eV": "over 3", "distance_to_the_valence_top_of_the_other_spin_eV": "over 3"}, "structure": {"cell": {"a": 6.154, "b": 6.293, "c": 6.532, "alpha": 61.9, "beta": 62.64, "gamma": 62.51}, "sites": [["Rb", "1a", 0, 0, 0], ["Rb", "2i", 0.257, 0.2365, 0.267], ["Ti", "1h", 0.5, 0.5, 0.5], ["F", "2i", 0.2103, 0.368, 0.6537], ["F", "2i", 0.2844, 0.7712, 0.6585], ["F", "2i", 0.3857, 0.7376, 0.2068]], "relaxed_in": "r²SCAN+U (U = 1.4 eV on Ti)", "starting_structure": "a calculated one from the Alexandria database"}, "ground_state": {"method": "r²SCAN+U", "program": "dft", "energy_above_hull_meV_per_atom": 0, "magnetic_order": "ferromagnetic", "kind_of_order_is_decided_in_this_method": false}, "notes_on_the_results": {"notes": ["Electrons, whose edge lies at Γ: 40.8 mₑ at 21° from [11−1], 82 at 4° from [1−11] and 98 at 19° from [1−1−1], with a harmonic mean of 64. Their density-of-states mass, that of one band with both spins which would hold as many carriers as all their valleys do, is 17.2 mₑ. At the edge's own wavevector, the next band of its spin lies 0.03 eV higher. Among the states within 0.1 eV of the edge, that vertical distance falls to about 0.01 eV. The other spin's edge lies about 0.56 eV higher.", "Holes, whose edge lies at the zone-boundary point k = (0, 0.5, 0.5): 74 mₑ at 4° from c, 110 at 6° from [1−10] and 750 at 6° from [11−1], with a harmonic mean of 130. Their density-of-states mass, that of one band with both spins which would hold as many carriers as all their valleys do, is 20.2 mₑ. At the edge's own wavevector, the next band of its spin lies 4.78 eV lower. Among the states within 0.1 eV of the edge, that vertical distance falls to about 4.63 eV. The other spin's edge lies about 4.62 eV lower.", "The remaining notes are on the crystal's structure and ground state.", "The crystal's relaxation began in space group C2/m with 10 atoms in the primitive cell, and didn't keep that symmetry.", "The magnetic order is undecided, since the lowest states are too close to rank with confidence."], "on_the_method": {"known_error": "We have no test on magnets or on bands as narrow as its electrons' and holes', whose masses depend strongly on the functional and the U, and whose real carriers often hop as small polarons."}}, "run_times": {"this_property": ["r²SCAN+U single point with band energies, 4 runs (10 atoms, 6×6×6 k-mesh, spin-polarised): from 18 s (bands at 40 k-points) to 24 s (bands at 320 k-points) on 16 vCPUs, summing to 85 s.", "BoltzTraP2, band interpolation and Boltzmann transport (10 atoms, 3 bands, 172 irreducible k-points): 5 s on 4 vCPUs (AMD EPYC).", "Together these used 23 vCPU-minutes."]}}